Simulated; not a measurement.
{"formula": "Sr2CrO4", "space_group": "Pna2_1", "property": "band gap", "method": {"name": "HSE06, without phonons or spin–orbit coupling", "program": "dft", "known_error": "In our tests on 44 magnetic insulators of 3d metals, HSE06 missed the measured gap, mostly an edge of absorption, by 0.7 eV on average, and was usually too wide."}, "notes": ["HSE06's band edges were sought on its k-mesh, at points where the ground state's bands lie at or near their edges, and where its own levels pointed to a narrower gap. So a place that symmetry doesn't fix is usually taken from those bands, and is only rough.", "Excitations within a partly filled d shell can absorb light far below this gap.", "Coordinates of k are in the reciprocal axes of the conventional cell.", "The remaining notes are on the crystal's structure and ground state.", "r²SCAN+U can choose the wrong magnetic order, or give one to a crystal that really has none."], "caution": "The crystal's structure or ground state is in some doubt; see the notes after the results.", "values": {"band_gap_eV": 3.58, "gap_type": "indirect, but nearly direct", "valence_top_at": "zone-boundary point k = (0, 0.5, 0.5)", "conduction_bottom_at": "near k = (0, 0.3, 0)", "least_direct_gap_eV": 3.61, "least_direct_gap_at": "near k = (0, 0.3, 0)", "sizes_of_the_largest_moments_within_atomic_spheres_μB": {"Cr": 1.54}}, "measured": ["Measured on Sr2CrO4 (I4/mmm): band gap 0.3 eV (film, in-plane optical conductivity)."], "structure": {"cell": {"a": 14.157, "b": 5.809, "c": 10.014}, "sites": [["Sr", "4a", 0.0477, 0.2282, 0], ["Sr", "4a", 0.1199, 0.1908, 0.3641], ["Sr", "4a", 0.1301, 0.7219, 0.7755], ["Sr", "4a", 0.2048, 0.6903, 0.1389], ["Cr", "4a", 0.0245, 0.2755, 0.65], ["Cr", "4a", 0.2286, 0.6954, 0.4917], ["O", "4a", 0.0129, 0.054, 0.7671], ["O", "4a", 0.0302, 0.475, 0.22], ["O", "4a", 0.0453, 0.7798, 0.0056], ["O", "4a", 0.1225, 0.8422, 0.5258], ["O", "4a", 0.1386, 0.3634, 0.5996], ["O", "4a", 0.1997, 0.14, 0.135], ["O", "4a", 0.2061, 0.445, 0.9295], ["O", "4a", 0.2558, -0.0007, 0.8579]], "relaxed_in": "r²SCAN+U (U = 1 eV on Cr)", "starting_structure": "a measured one from the Crystallography Open Database"}, "ground_state": {"method": "r²SCAN+U", "program": "dft", "energy_above_hull_meV_per_atom": 0, "band_gap_eV": 1.97, "magnetic_order": "antiferromagnetic", "kind_of_order_is_decided_in_this_method": false}, "notes_on_the_results": {"notes": ["The remaining notes are on the crystal's structure and ground state.", "The magnetic order is undecided, since the lowest states are too close to rank with confidence."]}, "run_times": {"this_property": ["HSE06 single point with band energies (56 atoms, 8 k-points, bands at 6 k-points, spin-polarised): 9.8 min on 32 vCPUs (Intel Xeon)."]}}